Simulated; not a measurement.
{"formula": "Ba5AuO", "space_group": "C2/c", "property": "Bader charges", "method": {"name": "r²SCAN, with Bader's analysis of the density", "program": "our DFT code", "known_error": "In our tests on over 100 crystals, our DFT code's and VASP's mean charges of an element differed by 0.01 e in the median, and by about 0.3 e at most, in perchlorates, where our DFT code's match a calculation with all the electrons."}, "notes": ["Sites are numbered by element in the order of the structure's list, and are given only where an element's atoms differ by 0.05 e or more.", "A Bader charge is not an oxidation state: in a salt it's usually smaller, and in an alloy it also counts how the atoms share the space.", "Our own script averages the atoms' charges, and gives any maximum of the density on a bond between two like atoms of a non-metal or metalloid to those atoms.", "The values leave out spin–orbit coupling."], "caution": "Some of these results are doubtful; see the notes after them.", "structure": {"cell": {"a": 12.233, "b": 11.428, "c": 12.099, "beta": 119.88}, "sites": [["Ba", "4e", 0, 0.6651, 0.25], ["Ba", "8f", 0.1012, 0.2867, 0.1615], ["Ba", "8f", 0.1637, 0.0338, 0.4314], ["Au", "4c", 0.25, 0.25, 0], ["O", "4e", 0, 0.1515, 0.25]], "relaxed_in": "r²SCAN", "starting_structure": "a calculated one from the Alexandria database"}, "values": {"mean_charges_e": null}, "ground_state": {"method": "r²SCAN", "program": "our DFT code", "energy_above_hull_meV_per_atom": 36, "magnetic_order": "ferromagnetic", "kind_of_order_is_decided_in_this_method": false}, "notes_on_the_results": {"notes": ["A run for this analysis departs from the ground state's: a moment differs by 0.25 μB. So one of the two isn't converged, or they are in different states. For that reason its figures, which follow, don't count as the crystal's values.", "Bader charges, in e, as each element's mean: Ba +0.69, Au −1.94 and O −1.51.", "Where an element's atoms differ, their charges by site are: Ba1 +0.61, Ba2 +0.70 and Ba3 +0.72.", "The atoms' regions have mean volumes, in Å³, of: Ba 57.1, Au 60.8 and O 20.2.", "The remaining notes are on the crystal's structure and ground state.", "The magnetic order is undecided, since no order with opposed spins was tried. DFT often gives a metal weak moments that the real one lacks, so this one's may not be real."]}, "run_times": {"this_property": ["Our DFT code, r²SCAN single point with Bader charges, 2 runs (14 atoms, 128 k-points, spin-polarised): 4.5 to 5.2 min each on 16 vCPUs (AMD EPYC)."]}}